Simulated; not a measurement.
{"formula": "Sc4Zr5", "space_group": "I4/mmm", "property": "optical response and colour of a metal", "method": {"name": "r²SCAN", "program": "dft", "known_error": "In our tests on 21 metals, its reflectance near 633 nm missed the measured one by 4 percentage points in the median, but by 19 to 28 in copper, TiN and AuAl₂, and in an earlier test by 38 in VN."}, "notes": ["The spectrum is that of independent particles, without local fields or spin–orbit coupling. The free electrons' damping isn't calculated, but taken as 0.1 eV. The transitions between bands are smeared by 0.1 eV, and their lifetimes, which would smooth peaks and dips, are left out.", "A reflectance is a flat surface's at normal incidence, and the colour is that of its mirror reflection in daylight. They and ε are means over polarisations. The film is free-standing and has that mean ε, and the sunlight is AM1.5G. The sphere is far smaller than the wavelength, and a value for a range is a mean over photon energy.", "The lowest plasmon is taken as the first energy at which ε₁ rises through zero with an ε₂ under 2, or under 5 if that zero is sharp. The strongest peak of energy loss can lie far higher."], "structure": {"cell": {"a": 9.742, "c": 4.489}, "sites": [["Sc", "8h", 0.3335, 0.3335, 0], ["Zr", "2a", 0, 0, 0], ["Zr", "8i", 0.3373, 0, 0]], "relaxed_in": "r²SCAN", "starting_structure": "a calculated one from the Alexandria database"}, "values": {"unscreened_plasma_energy_of_free_electrons_eV": 3.01, "polarisation_of_plasmon_and_onset": "none, as they are those of the mean ε", "lowest_plasmon_eV": 7.13, "interband_onset_eV": null, "reflectance_percent": {"450 nm": 50, "550 nm": 51, "633 nm": 59, "650 nm": 60}, "permittivity_at_633_nm": {"ε1": -6.0, "ε2": 16}, "interband_ε2": {"0.5 eV": 100, "0.75 eV": 55, "1 eV": 39, "1.25 eV": 31, "1.5 eV": 24, "2 eV": 15, "3 eV": 14, "5 eV": 6.0}, "plasmonic_quality_−ε1/ε2_at_633_nm": 0.38, "colour_CIELAB": {"L*": 78, "a*": 4, "b*": 2, "C*": 5}, "sunlight_absorbed_by_an_opaque_piece_percent": 38, "daylight_through_a_10_nm_film_percent": 30, "width_of_hyperbolic_range_eV": 0.0, "absorption_of_a_small_sphere_in_water_um2_per_um3": {"400 to 700 nm": 18, "700 to 1350 nm": 5.1}, "mean_interband_ε2_from_800_to_2500_nm": 45}, "ground_state": {"method": "r²SCAN", "program": "dft", "energy_above_hull_meV_per_atom": 78, "magnetic_order": "none"}, "notes_on_the_results": {"notes": ["With the transitions between bands, the lowest plasmon lies at 7.13 eV, where the mean ε₁ rises through zero and ε₂, with the free electrons' part, is 1.7. By axis, the lowest plasmons are: 7.12 eV across c and 7.16 eV (a zero at 2.19 eV is too damped) along c.", "Up to 8 eV, the mean ε₂ of the transitions between bands has a local peak of 5.8 at 7.8 eV. It is already over 1 at 0.3 eV, the lowest energy that is looked at, so no onset is given. A clear window, in which it stays under 1 just above the plasmon, is looked for only where the plasmon lies under 5 eV.", "At 633 nm, depending on the polarisation, it reflects 61% across c and 55% along c, a contrast of 6 points.", "The absorption of a small sphere of it in water has no strong, clear peak between 0.5 and 5 eV, but rises to 82 μm² per μm³ by 5 eV. The sphere's plasmon needs ε₁ near −3.5 and a small ε₂.", "From 2.20 eV to 2.53 eV, ε₁ is negative for one polarisation and positive for another. But to count as hyperbolic it has to be larger in size than ε₂ in both, and no such range is 0.05 eV wide. Within that stretch it comes nearest at 2.24 eV, where ε is −3.4 + 13i across c and 0.34 + 15i along c.", "The remaining notes are on the crystal's structure and ground state.", "Another structure of this formula, one from Alexandria in space group I4/mmm too but with its atoms arranged differently, lies 10 meV per atom below the crystal."]}, "run_times": {"this_property": ["r²SCAN single point with independent-particle optics (9 atoms, 320 k-points, 80-point k-mesh for the optics, 158 bands, k·p interpolation between the k-points): 68 s on 4 vCPUs (Intel Xeon)."]}}